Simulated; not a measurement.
{"formula": "Co3Ni5", "space_group": "P2/m", "property": "magnetic ground state among collinear orders", "method": {"name": "r²SCAN", "program": "dft", "known_error": "On metals of V to Ni other than oxides and halides in our tests, it told rightly whether a magnet has a net moment or is an antiferromagnet in 82 of 96, made strong magnets' net moments 14% too large on average, and gave moments to 13 of 22 that have no magnetic order. Its competing phases and elements may have used one too. Put on one zero, their energies agreed within 0.13 meV per atom in nine of ten, but about one magnetic run in fifty ended in another state."}, "notes": ["The moments are spins alone, and a site's is that within a sphere whose radius is about 0.4 of its atom's shortest bond.", "A label such as Co1 counts that element's sites, in the structure's order.", "Moments that are too large can reverse the polarisation's sign, as they do in iron.", "r²SCAN puts the magnetic metals Cr, Fe and Co too low in energy beside many of their compounds, so one that has been made can seem unstable, most of all where that element is among its competing phases.", "In our tests r²SCAN made most magnetic metals' net moments too large, a few by over half. A weak moment can be several times too large, and even a large one may not be real."], "caution": "Some of these results are doubtful; see the notes after them.", "values": {"magnetic_order": "ferromagnetic", "kind_of_order_is_decided_in_this_method": true, "net_moment_μB_per_formula_unit": 9.16, "magnetisation_T": 1.26, "site_moments_μB": {"Co1": 1.97, "Co2": 2.02, "Ni1": 0.78, "Ni2": 0.77, "Ni3": 0.78}, "spin_polarisation_at_fermi_level_percent": -69, "list_of_orders": [{"order": "parallel spins", "energy_meV_per_magnetic_atom": 0}, {"order": "spins opposed in all of the Co2–Co2 pairs at 2.44 Å, none of the Ni1–Ni3 pairs at 2.44 Å and none of the Co1–Co2 pairs at 2.45 Å (0.7 μB on only 3/5 of the Ni)", "energy_meV_per_magnetic_atom": 85}, {"order": "spins opposed in all of the Co2–Co2 pairs at 2.44 Å, none of the Ni1–Ni3 pairs at 2.44 Å, all of the Ni2–Ni2 pairs at 2.44 Å and none of the Co1–Co2 pairs at 2.45 Å (0.2 to 0.8 μB on Ni)", "energy_meV_per_magnetic_atom": 87}]}, "structure": {"cell": {"a": 4.902, "b": 3.523, "c": 5.402, "beta": 114.78}, "sites": [["Co", "1a", 0, 0, 0], ["Co", "2n", 0.1212, 0.5, 0.7482], ["Ni", "1d", 0.5, 0, 0], ["Ni", "2m", 0.2488, 0, 0.4997], ["Ni", "2n", 0.3767, 0.5, 0.2479]], "relaxed_in": "r²SCAN", "starting_structure": "a calculated one from the Alexandria database"}, "ground_state": {"method": "r²SCAN", "program": "dft", "energy_above_hull_meV_per_atom": 17}, "notes_on_the_results": {"notes": ["By their coarse meshes of k-points, the list's energies can be several meV off.", "The polarisation is averaged over about 0.1 eV, and is negative since it favours the minority spin.", "This is the lowest state found from 42 collinear starts. The list's distances and energies, per Co or Ni atom, are from rougher runs with fewer k-points, on the structure relaxed from parallel spins. With the two compared states relaxed and with the full k-points, the best other state lies 79 meV per Co or Ni atom higher. The list leaves out further states, from +105 up."]}}